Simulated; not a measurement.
{"material": "amorphous Ti₀.₈Y₀.₂O₁.₉ on InGaP₂", "family": "amorphous insulators on silicon, germanium and other cubic channels", "design": {"channel": "InGaP2", "host": "Ti", "guest": "Y", "share": 0.2, "nitrogen": 0}, "what": "one periodic stack of amorphous Ti₀.₈Y₀.₂O₁.₉ and InGaP₂(001), with two interfaces", "formula": "Ga24In24Ti40Y10O107P40", "method": "A stack is periodic, with two abrupt interfaces on InGaP₂(001), and has no native oxide, interlayer, hydrogen or fixed charge. Both of the channel's faces end in Ga and In. The insulator has just enough extra anions to take the electrons of the faces' cut bonds. The channel is an unstrained, ordered cell of eight atoms, and not a random alloy. The insulator was melted and quenched between the faces by the learned potential PET-MAD, with every mass set to 25 u, under restraints that keep the channel whole, its back bonds free of anions, the anions apart and the film unpolarised. Then r²SCAN relaxed it for up to about eight steps at one k-point, with the channel's inner planes held, and lined up the two sides by the potentials at their atoms. The insulator's edges are medians over 6 cells of the glass alone, which PET-MAD quenched and r²SCAN relaxed. They are from PBE0 with 1/ε∞ of exact exchange, in one snapshot of PET-MAD's zero-point and 300 K vibrations. The channel's edges are HSE06's at r²SCAN's lattice, with the valence edge raised as spin–orbit coupling raises r²SCAN's. The code is our DFT code, but for the channel's lattice and spin–orbit shift and the glass's ε∞, which are VASP's.", "check_against_measurements": {"summary": "This method failed its check, against internal photoemission from one group on 12 channels and photoemission from seven groups on silicon. Between channels, a change in the insulator's conduction edge over the channel's valence edge was 0.68 eV off (root mean square), where 0.5 was allowed and predicting no change gives 0.70. A change of insulator was 0.69 eV off for electrons, against 0.64, and 0.87 for holes, against 0.92. Without silica, both were about twice as far off as predicting no change. Against internal photoemission, the conduction edges of insulators other than silica lay 0.5 eV too low on silicon, on average, and 0.5 eV too high on germanium. Barriers for holes were 0.7 eV too high on average, and Al₂O₃'s and HfO₂'s on silicon 0.9 to 2.3 eV too high. Nine of the alloy channels weren't compared, SiGe among them. The channel's gap, which the barrier for electrons subtracts, is unchecked, as are the density, the permittivity and the bonds.", "properties": {}}, "caveats": ["The potential feels no long-range field, and it sets where the ions near the interface end up, and so the interface's dipole. Melting eight pairs again in r²SCAN moved their mean barriers by up to 0.7 eV, and the standard errors leave that out.", "A stack has a gap if r²SCAN gives it over 0.3 eV at its one k-point. The others are averaged in, and the mean is unsound if they are the majority.", "By our own rule, a cell is partly crystallised if its cations' strongest Bragg peak is over half a perfect crystal's. Glassy ones have 0.15 to 0.4 of it, and some lie between.", "The hybrid's gaps of these glasses can miss those of real films by about 2 eV either way. Silica's is 9.9 eV against a measured 8.9 (Afanas'ev and Stesmans, 2000)."], "this_stack": {"electron_barrier_ev": 1.105, "hole_barrier_ev": 2.079, "r2scan_gap_at_one_k_point_ev": 1.938}, "mean_of_all_stacks": {"electron_barrier_ev": 0.818, "hole_barrier_ev": 2.365, "percent_with_a_gap": 100.0}, "partly_crystallised": false, "strongest_bragg_peak_of_the_cations": 0.187, "mean_atom_of_the_channel_faces": {"bonds_to_insulator_anions": 2.125, "bonds_to_insulator_cations": 0.25, "bonds_along_the_face": 0.0, "share_with_under_four_bonds": 0.0}, "largest_force_left_ev_angstrom": 0.135, "quench_ps": 13.8, "structure_from_learned_potential": {"lattice_angstrom": [[11.355, 0.0, 0.0], [0.0, 11.355, 0.0], [0.0, 0.0, 33.181]], "sites_fractional": [["Ga", 0.9952, 0.0131, 0.4307], ["In", 0.2686, 0.2545, 0.434], ["Ga", 1.0, 0.4955, 0.437], ["In", 0.215, 0.7152, 0.4306], ["Ga", 0.5174, 0.0192, 0.4217], ["In", 0.7491, 0.2656, 0.4327], ["Ga", 0.4973, 0.5041, 0.4122], ["In", 0.7895, 0.7817, 0.4228], ["P", 0.116, 0.3725, 0.3906], ["P", 0.3837, 0.1303, 0.3838], ["P", 0.1093, 0.8735, 0.3894], ["P", 0.3762, 0.639, 0.3822], ["P", 0.6249, 0.3743, 0.3799], ["P", 0.8841, 0.1383, 0.3877], ["P", 0.618, 0.8722, 0.3848], ["P", 0.898, 0.6243, 0.387], ["Ga", 0.0033, 0.2541, 0.3445], ["In", 0.247, 0.997, 0.3442], ["Ga", 0.0036, 0.7522, 0.3423], ["In", 0.2449, 0.4951, 0.3434], ["Ga", 0.5011, 0.251, 0.341], ["In", 0.7539, 0.0077, 0.3435], ["Ga", 0.5015, 0.7534, 0.3408], ["In", 0.7587, 0.5078, 0.3418], ["P", 0.1144, 0.125, 0.2994], ["P", 0.3856, 0.375, 0.2994], ["P", 0.1144, 0.625, 0.2994], ["P", 0.3856, 0.875, 0.2994], ["P", 0.6144, 0.125, 0.2994], ["P", 0.8856, 0.375, 0.2994], ["P", 0.6144, 0.625, 0.2994], ["P", 0.8856, 0.875, 0.2994], ["Ga", 0.0, 0.0, 0.2567], ["In", 0.25, 0.25, 0.2567], ["Ga", 0.0, 0.5, 0.2567], ["In", 0.25, 0.75, 0.2567], ["Ga", 0.5, 0.0, 0.2567], ["In", 0.75, 0.25, 0.2567], ["Ga", 0.5, 0.5, 0.2567], ["In", 0.75, 0.75, 0.2567], ["P", 0.1144, 0.375, 0.2139], ["P", 0.3856, 0.125, 0.2139], ["P", 0.1144, 0.875, 0.2139], ["P", 0.3856, 0.625, 0.2139], ["P", 0.6144, 0.375, 0.2139], ["P", 0.8856, 0.125, 0.2139], ["P", 0.6144, 0.875, 0.2139], ["P", 0.8856, 0.625, 0.2139], ["Ga", 0.0, 0.25, 0.1711], ["In", 0.25, 0.0, 0.1711], ["Ga", 0.0, 0.75, 0.1711], ["In", 0.25, 0.5, 0.1711], ["Ga", 0.5, 0.25, 0.1711], ["In", 0.75, 0.0, 0.1711], ["Ga", 0.5, 0.75, 0.1711], ["In", 0.75, 0.5, 0.1711], ["P", 0.1144, 0.125, 0.1283], ["P", 0.3856, 0.375, 0.1283], ["P", 0.1144, 0.625, 0.1283], ["P", 0.3856, 0.875, 0.1283], ["P", 0.6144, 0.125, 0.1283], ["P", 0.8856, 0.375, 0.1283], ["P", 0.6144, 0.625, 0.1283], ["P", 0.8856, 0.875, 0.1283], ["Ga", 0.0025, 0.9986, 0.0848], ["In", 0.2573, 0.2429, 0.085], ["Ga", 0.996, 0.5037, 0.0874], ["In", 0.2514, 0.754, 0.0816], ["Ga", 0.4907, 0.005, 0.0863], ["In", 0.7481, 0.2538, 0.0851], ["Ga", 0.498, 0.5046, 0.083], ["In", 0.7452, 0.7524, 0.0856], ["P", 0.1223, 0.3841, 0.0499], ["P", 0.3689, 0.1034, 0.0392], ["P", 0.112, 0.8803, 0.0364], ["P", 0.3874, 0.6291, 0.034], ["P", 0.6085, 0.3759, 0.0397], ["P", 0.8947, 0.1307, 0.043], ["P", 0.6061, 0.8816, 0.0457], ["P", 0.8709, 0.6161, 0.0442], ["Ga", 0.0158, 0.2653, 0.0052], ["In", 0.2018, 0.0147, 0.9785], ["Ga", 0.9947, 0.7329, 0.0044], ["In", 0.2195, 0.5169, 0.9992], ["Ga", 0.4928, 0.232, 0.0042], ["In", 0.734, 0.0227, 0.0093], ["Ga", 0.5066, 0.7689, 0.9951], ["In", 0.7712, 0.4664, 0.9969], ["Y", 0.6006, 0.4984, 0.6899], ["O", 0.1915, 0.3893, 0.7927], ["O", 0.936, 0.2137, 0.6688], ["Ti", 0.5055, 0.3668, 0.4827], ["O", 0.293, 0.8258, 0.5581], ["O", 0.0661, 0.5708, 0.6194], ["O", 0.7881, 0.5433, 0.6876], ["Ti", 0.8576, 0.3541, 0.5197], ["O", 0.6286, 0.1614, 0.9817], ["O", 0.9063, 0.7972, 0.9609], ["O", 0.0689, 0.7896, 0.5611], ["Y", 0.9258, 0.8111, 0.6055], ["O", 0.0739, 0.6128, 0.9786], ["O", 0.649, 0.4387, 0.622], ["O", 0.3437, 0.7649, 0.678], ["Ti", 0.4587, 0.8829, 0.9048], ["O", 0.8241, 0.8749, 0.5546], ["Y", 0.9967, 0.4892, 0.9304], ["Ti", 0.6729, 0.1799, 0.8312], ["O", 0.7508, 0.7296, 0.4831], ["Ti", 0.893, 0.1282, 0.8825], ["Ti", 0.3414, 0.6128, 0.6991], ["O", 0.2745, 0.5673, 0.8509], ["Ti", 0.7208, 0.0218, 0.6698], ["Ti", 0.776, 0.4786, 0.5922], ["O", 0.7276, 0.9643, 0.9502], ["O", 0.3612, 0.0261, 0.6913], ["O", 0.231, 0.4715, 0.7017], ["O", 0.1799, 0.3569, 0.6305], ["O", 0.2792, 0.0478, 0.592], ["O", 0.555, 0.1055, 0.7326], ["O", 0.1324, 0.4193, 0.8674], ["O", 0.9244, 0.3731, 0.978], ["Ti", 0.6534, 0.4411, 0.8996], ["O", 0.4042, 0.3924, 0.4376], ["O", 0.6316, 0.2787, 0.905], ["O", 0.0033, 0.0413, 0.7121], ["O", 0.9979, 0.5301, 0.7077], ["Ti", 0.6239, 0.965, 0.7559], ["O", 0.6137, 0.846, 0.8929], ["O", 0.4256, 0.2052, 0.6424], ["Ti", 0.1146, 0.484, 0.7466], ["Ti", 0.6513, 0.61, 0.5036], ["O", 0.6924, 0.4628, 0.8467], ["O", 0.9588, 0.1308, 0.602], ["O", 0.4409, 0.4316, 0.8251], ["O", 0.9486, 0.5133, 0.8622], ["Ti", 0.4399, 0.8951, 0.6833], ["Ti", 0.6747, 0.2396, 0.7386], ["O", 0.732, 0.5082, 0.5368], ["O", 0.517, 0.5252, 0.9007], ["O", 0.3198, 0.2558, 0.716], ["Ti", 0.0852, 0.5901, 0.8547], ["O", 0.1621, 0.2467, 0.5626], ["Y", 0.1528, 0.0219, 0.8747], ["O", 0.4475, 0.9953, 0.4717], ["O", 0.3435, 0.7833, 0.7914], ["O", 0.0753, 0.316, 0.7212], ["Ti", 0.1795, 0.7693, 0.7798], ["O", 0.9775, 0.478, 0.7792], ["O", 0.421, 0.4384, 0.5206], ["Ti", 0.7774, 0.8846, 0.5058], ["Y", 0.7726, 0.8952, 0.8381], ["O", 0.9514, 0.9656, 0.877], ["O", 0.7254, 0.9115, 0.7199], ["O", 0.6352, 0.9471, 0.5071], ["Ti", 0.9308, 0.5749, 0.6581], ["O", 0.767, 0.4945, 0.9343], ["Y", 0.5699, 0.2579, 0.5987], ["Ti", 0.1964, 0.317, 0.6864], ["Ti", 0.1709, 0.9246, 0.5738], ["O", 0.1966, 0.6307, 0.7504], ["O", 0.5781, 0.9474, 0.6576], ["O", 0.8801, 0.4082, 0.4628], ["O", 0.9486, 0.7297, 0.6667], ["O", 0.3594, 0.9832, 0.8696], ["O", 0.3772, 0.2856, 0.5755], ["O", 0.1684, 0.1543, 0.6562], ["O", 0.3149, 0.2752, 0.8806], ["O", 0.7276, 0.0621, 0.8727], ["O", 0.6321, 0.2977, 0.7911], ["Ti", 0.0362, 0.0045, 0.7739], ["O", 0.8297, 0.2411, 0.8452], ["Ti", 0.2672, 0.1945, 0.6066], ["O", 0.4227, 0.856, 0.9575], ["O", 0.534, 0.6329, 0.8169], ["O", 0.5198, 0.0584, 0.9172], ["O", 0.5829, 0.5275, 0.461], ["O", 0.9617, 0.4355, 0.5475], ["O", 0.8505, 0.9504, 0.653], ["Ti", 0.4359, 0.1722, 0.6957], ["O", 0.9129, 0.4042, 0.623], ["O", 0.4297, 0.5399, 0.665], ["O", 0.7026, 0.0709, 0.7934], ["Ti", 0.4161, 0.1291, 0.8833], ["O", 0.9396, 0.216, 0.5124], ["O", 0.6744, 0.507, 0.7576], ["O", 0.1313, 0.1916, 0.9748], ["O", 0.4962, 0.8691, 0.7347], ["O", 0.1464, 0.9715, 0.8111], ["O", 0.1774, 0.4143, 0.9475], ["O", 0.6171, 0.85, 0.7966], ["O", 0.1168, 0.0204, 0.5335], ["O", 0.9931, 0.1679, 0.778], ["O", 0.0791, 0.9383, 0.6233], ["Ti", 0.0311, 0.0713, 0.6537], ["O", 0.44, 0.221, 0.4862], ["O", 0.094, 0.8567, 0.745], ["Y", 0.1826, 0.6708, 0.5298], ["Ti", 0.6732, 0.1331, 0.9275], ["Ti", 0.2776, 0.4018, 0.8389], ["Ti", 0.4327, 0.6044, 0.861], ["Ti", 0.9841, 0.8217, 0.9128], ["O", 0.7764, 0.305, 0.5712], ["O", 0.9033, 0.9284, 0.7868], ["Ti", 0.2562, 0.2723, 0.9383], ["O", 0.8312, 0.6215, 0.6088], ["O", 0.0842, 0.7104, 0.8179], ["O", 0.8523, 0.6817, 0.7537], ["O", 0.4035, 0.7455, 0.8821], ["O", 0.3016, 0.7435, 0.4832], ["Y", 0.9963, 0.3324, 0.8251], ["O", 0.1, 0.6008, 0.4637], ["Ti", 0.7248, 0.8114, 0.9329], ["O", 0.8786, 0.9202, 0.4577], ["O", 0.0991, 0.1093, 0.4577], ["O", 0.388, 0.2927, 0.9661], ["O", 0.0436, 0.1836, 0.8722], ["Ti", 0.4869, 0.7448, 0.7765], ["O", 0.8304, 0.7791, 0.8891], ["O", 0.5752, 0.1379, 0.5489], ["O", 0.5777, 0.3098, 0.7028], ["O", 0.7751, 0.1286, 0.7141], ["O", 0.2723, 0.1049, 0.9262], ["Ti", 0.9321, 0.2092, 0.7258], ["O", 0.2064, 0.288, 0.4916], ["O", 0.4668, 0.628, 0.7362], ["Ti", 0.8576, 0.2343, 0.6188], ["O", 0.6414, 0.7209, 0.9674], ["Ti", 0.2833, 0.3565, 0.5373], ["O", 0.5458, 0.6946, 0.5272], ["Ti", 0.0772, 0.4352, 0.5954], ["Ti", 0.5648, 0.1138, 0.497], ["Y", 0.4362, 0.8473, 0.5144], ["O", 0.0605, 0.679, 0.9004], ["Ti", 0.0926, 0.1653, 0.5119], ["O", 0.7139, 0.1578, 0.6345], ["Ti", 0.5952, 0.4635, 0.8041], ["O", 0.6629, 0.2963, 0.489], ["Y", 0.9077, 0.8387, 0.7192], ["O", 0.1979, 0.4863, 0.5551], ["O", 0.1137, 0.9118, 0.9297], ["Ti", 0.8483, 0.5336, 0.7431], ["O", 0.6397, 0.1105, 0.4428], ["O", 0.5152, 0.1608, 0.8424], ["O", 0.837, 0.1674, 0.9309], ["O", 0.8235, 0.3246, 0.7402]]}, "structure_after_r2scan": {"lattice_angstrom": [[11.355, 0.0, 0.0], [0.0, 11.355, 0.0], [0.0, 0.0, 33.181]], "sites_fractional": [["Ga", 0.9955, 0.0086, 0.4307], ["In", 0.2675, 0.2527, 0.4336], ["Ga", 0.9996, 0.4932, 0.4369], ["In", 0.2151, 0.7096, 0.4306], ["Ga", 0.5164, 0.0159, 0.422], ["In", 0.7482, 0.2621, 0.433], ["Ga", 0.4966, 0.4995, 0.4136], ["In", 0.7893, 0.779, 0.4233], ["P", 0.1157, 0.3701, 0.3907], ["P", 0.3843, 0.1288, 0.3841], ["P", 0.1099, 0.8697, 0.3895], ["P", 0.3775, 0.6361, 0.3828], ["P", 0.6243, 0.3719, 0.3802], ["P", 0.8846, 0.1362, 0.3881], ["P", 0.6174, 0.8686, 0.3856], ["P", 0.8982, 0.6228, 0.3871], ["Ga", 0.0028, 0.253, 0.3443], ["In", 0.2465, 0.9959, 0.3444], ["Ga", 0.003, 0.7508, 0.3423], ["In", 0.2446, 0.4941, 0.3436], ["Ga", 0.5005, 0.2502, 0.3409], ["In", 0.7529, 0.0058, 0.3439], ["Ga", 0.5005, 0.7517, 0.3408], ["In", 0.7575, 0.5064, 0.3421], ["P", 0.1144, 0.125, 0.2994], ["P", 0.3856, 0.375, 0.2994], ["P", 0.1144, 0.625, 0.2994], ["P", 0.3856, 0.875, 0.2994], ["P", 0.6144, 0.125, 0.2994], ["P", 0.8856, 0.375, 0.2994], ["P", 0.6144, 0.625, 0.2994], ["P", 0.8856, 0.875, 0.2994], ["Ga", 0.0, 0.0, 0.2567], ["In", 0.25, 0.25, 0.2567], ["Ga", 0.0, 0.5, 0.2567], ["In", 0.25, 0.75, 0.2567], ["Ga", 0.5, 0.0, 0.2567], ["In", 0.75, 0.25, 0.2567], ["Ga", 0.5, 0.5, 0.2567], ["In", 0.75, 0.75, 0.2567], ["P", 0.1144, 0.375, 0.2139], ["P", 0.3856, 0.125, 0.2139], ["P", 0.1144, 0.875, 0.2139], ["P", 0.3856, 0.625, 0.2139], ["P", 0.6144, 0.375, 0.2139], ["P", 0.8856, 0.125, 0.2139], ["P", 0.6144, 0.875, 0.2139], ["P", 0.8856, 0.625, 0.2139], ["Ga", 0.0, 0.25, 0.1711], ["In", 0.25, 0.0, 0.1711], ["Ga", 0.0, 0.75, 0.1711], ["In", 0.25, 0.5, 0.1711], ["Ga", 0.5, 0.25, 0.1711], ["In", 0.75, 0.0, 0.1711], ["Ga", 0.5, 0.75, 0.1711], ["In", 0.75, 0.5, 0.1711], ["P", 0.1144, 0.125, 0.1283], ["P", 0.3856, 0.375, 0.1283], ["P", 0.1144, 0.625, 0.1283], ["P", 0.3856, 0.875, 0.1283], ["P", 0.6144, 0.125, 0.1283], ["P", 0.8856, 0.375, 0.1283], ["P", 0.6144, 0.625, 0.1283], ["P", 0.8856, 0.875, 0.1283], ["Ga", 0.0034, 0.9975, 0.0851], ["In", 0.2588, 0.2409, 0.085], ["Ga", 0.9977, 0.5014, 0.0874], ["In", 0.2532, 0.7518, 0.0816], ["Ga", 0.4917, 0.003, 0.0863], ["In", 0.7487, 0.253, 0.0846], ["Ga", 0.4994, 0.5023, 0.0831], ["In", 0.7477, 0.7497, 0.086], ["P", 0.123, 0.3814, 0.0498], ["P", 0.3694, 0.0999, 0.0389], ["P", 0.1117, 0.8769, 0.037], ["P", 0.3899, 0.6257, 0.0346], ["P", 0.6102, 0.3747, 0.0391], ["P", 0.8965, 0.1297, 0.0431], ["P", 0.6077, 0.8777, 0.0464], ["P", 0.8716, 0.6121, 0.0443], ["Ga", 0.0162, 0.2643, 0.0046], ["In", 0.2018, 0.0109, 0.98], ["Ga", 0.9969, 0.7272, 0.0048], ["In", 0.2225, 0.5139, 0.9994], ["Ga", 0.4955, 0.2279, 0.0045], ["In", 0.738, 0.0164, 0.0102], ["Ga", 0.5161, 0.76, 0.9961], ["In", 0.7708, 0.4685, 0.9951], ["Y", 0.6023, 0.4818, 0.689], ["O", 0.189, 0.3745, 0.7938], ["O", 0.9374, 0.1998, 0.6681], ["Ti", 0.5104, 0.3588, 0.4838], ["O", 0.2897, 0.8128, 0.5582], ["O", 0.066, 0.5596, 0.6193], ["O", 0.7885, 0.5297, 0.6874], ["Ti", 0.8549, 0.3463, 0.5184], ["O", 0.6307, 0.153, 0.9829], ["O", 0.9083, 0.7907, 0.9612], ["O", 0.0658, 0.7786, 0.5598], ["Y", 0.9263, 0.7965, 0.6053], ["O", 0.0765, 0.6083, 0.9788], ["O", 0.6512, 0.4239, 0.6225], ["O", 0.3463, 0.7461, 0.6772], ["Ti", 0.4639, 0.8725, 0.905], ["O", 0.8227, 0.8643, 0.5558], ["Y", 0.0026, 0.4831, 0.9301], ["Ti", 0.6753, 0.1642, 0.831], ["O", 0.7566, 0.7205, 0.4835], ["Ti", 0.8938, 0.117, 0.8832], ["Ti", 0.3441, 0.5931, 0.6971], ["O", 0.2774, 0.5555, 0.8502], ["Ti", 0.7221, 0.0072, 0.6693], ["Ti", 0.7769, 0.4651, 0.5919], ["O", 0.7278, 0.9537, 0.9516], ["O", 0.3628, 0.007, 0.6911], ["O", 0.2338, 0.4544, 0.7018], ["O", 0.1778, 0.3439, 0.6303], ["O", 0.2785, 0.0349, 0.5901], ["O", 0.5571, 0.0879, 0.7317], ["O", 0.1346, 0.4114, 0.8691], ["O", 0.9239, 0.3714, 0.9774], ["Ti", 0.6531, 0.4324, 0.8994], ["O", 0.406, 0.3863, 0.4393], ["O", 0.6328, 0.2721, 0.9084], ["O", 0.0034, 0.0284, 0.712], ["O", 0.9986, 0.5141, 0.7071], ["Ti", 0.6245, 0.9465, 0.7552], ["O", 0.6177, 0.8332, 0.8938], ["O", 0.4276, 0.186, 0.6417], ["Ti", 0.1122, 0.4656, 0.7457], ["Ti", 0.6536, 0.6041, 0.5042], ["O", 0.6906, 0.4454, 0.8461], ["O", 0.9584, 0.1155, 0.6015], ["O", 0.4398, 0.4139, 0.8234], ["O", 0.9519, 0.504, 0.8616], ["Ti", 0.4416, 0.8771, 0.6821], ["Ti", 0.6745, 0.2242, 0.7376], ["O", 0.7298, 0.5001, 0.5379], ["O", 0.5158, 0.5159, 0.9005], ["O", 0.3201, 0.2376, 0.715], ["Ti", 0.0892, 0.5806, 0.8549], ["O", 0.1629, 0.2349, 0.5624], ["Y", 0.1551, 0.016, 0.8762], ["O", 0.4463, 0.9865, 0.4724], ["O", 0.346, 0.7668, 0.7908], ["O", 0.0767, 0.3002, 0.721], ["Ti", 0.1828, 0.7508, 0.7782], ["O", 0.9756, 0.4611, 0.7784], ["O", 0.4252, 0.4279, 0.5222], ["Ti", 0.7814, 0.875, 0.5063], ["Y", 0.7717, 0.8831, 0.8385], ["O", 0.9551, 0.9575, 0.878], ["O", 0.7287, 0.8963, 0.7197], ["O", 0.6382, 0.9351, 0.5056], ["Ti", 0.9307, 0.5627, 0.6579], ["O", 0.7677, 0.4907, 0.9322], ["Y", 0.5713, 0.2446, 0.5981], ["Ti", 0.1966, 0.3009, 0.6855], ["Ti", 0.167, 0.9123, 0.5725], ["O", 0.1935, 0.613, 0.75], ["O", 0.5804, 0.9296, 0.6574], ["O", 0.8825, 0.4046, 0.4633], ["O", 0.9499, 0.7168, 0.6673], ["O", 0.3613, 0.9747, 0.8703], ["O", 0.3779, 0.2741, 0.5763], ["O", 0.1688, 0.1392, 0.6551], ["O", 0.3146, 0.2637, 0.8807], ["O", 0.7287, 0.0515, 0.8736], ["O", 0.6329, 0.2801, 0.7899], ["Ti", 0.0374, 0.994, 0.775], ["O", 0.8302, 0.2285, 0.8451], ["Ti", 0.2671, 0.1804, 0.6056], ["O", 0.4323, 0.8423, 0.9572], ["O", 0.5344, 0.6162, 0.8161], ["O", 0.5229, 0.0473, 0.9182], ["O", 0.5838, 0.5238, 0.462], ["O", 0.9564, 0.4283, 0.5485], ["O", 0.8532, 0.9369, 0.653], ["Ti", 0.437, 0.1543, 0.6948], ["O", 0.9144, 0.3907, 0.6231], ["O", 0.4318, 0.5209, 0.663], ["O", 0.6998, 0.0503, 0.7946], ["Ti", 0.4176, 0.1187, 0.8847], ["O", 0.9398, 0.2095, 0.5121], ["O", 0.6756, 0.4918, 0.7574], ["O", 0.1313, 0.1875, 0.9746], ["O", 0.4995, 0.8495, 0.7334], ["O", 0.1452, 0.9701, 0.8127], ["O", 0.1806, 0.4086, 0.9484], ["O", 0.6173, 0.8314, 0.796], ["O", 0.1127, 0.0105, 0.5329], ["O", 0.9896, 0.1568, 0.7778], ["O", 0.0792, 0.9249, 0.6225], ["Ti", 0.0304, 0.0576, 0.653], ["O", 0.4455, 0.2135, 0.4871], ["O", 0.0968, 0.8459, 0.7462], ["Y", 0.1808, 0.659, 0.529], ["Ti", 0.674, 0.1255, 0.9288], ["Ti", 0.2788, 0.3889, 0.839], ["Ti", 0.4339, 0.5964, 0.8607], ["Ti", 0.9877, 0.8142, 0.9132], ["O", 0.7757, 0.2929, 0.5714], ["O", 0.9053, 0.9158, 0.7881], ["Ti", 0.2575, 0.2655, 0.9389], ["O", 0.8328, 0.6082, 0.6093], ["O", 0.0883, 0.7, 0.8177], ["O", 0.8549, 0.668, 0.7532], ["O", 0.4051, 0.7373, 0.8809], ["O", 0.3022, 0.7342, 0.4835], ["Y", 0.9973, 0.3223, 0.8263], ["O", 0.1007, 0.5959, 0.4643], ["Ti", 0.7309, 0.8016, 0.9344], ["O", 0.8797, 0.916, 0.4585], ["O", 0.1008, 0.1042, 0.4574], ["O", 0.3904, 0.2865, 0.966], ["O", 0.0433, 0.1762, 0.8735], ["Ti", 0.4884, 0.7264, 0.7753], ["O", 0.8347, 0.7721, 0.8899], ["O", 0.5756, 0.123, 0.5493], ["O", 0.5769, 0.293, 0.7017], ["O", 0.777, 0.1119, 0.7141], ["O", 0.2759, 0.0974, 0.9279], ["Ti", 0.9312, 0.1931, 0.7252], ["O", 0.2088, 0.2795, 0.492], ["O", 0.466, 0.6071, 0.7352], ["Ti", 0.8583, 0.2211, 0.6179], ["O", 0.6515, 0.7074, 0.9696], ["Ti", 0.2859, 0.3463, 0.5375], ["O", 0.5489, 0.6894, 0.5277], ["Ti", 0.0753, 0.4241, 0.5951], ["Ti", 0.5625, 0.0972, 0.4973], ["Y", 0.4338, 0.8368, 0.5149], ["O", 0.0644, 0.6703, 0.9005], ["Ti", 0.0927, 0.1575, 0.5116], ["O", 0.715, 0.1437, 0.6346], ["Ti", 0.5935, 0.4457, 0.8033], ["O", 0.6728, 0.2991, 0.4907], ["Y", 0.9118, 0.8271, 0.7196], ["O", 0.1971, 0.4745, 0.5548], ["O", 0.1157, 0.905, 0.931], ["Ti", 0.8476, 0.5201, 0.7427], ["O", 0.6381, 0.1073, 0.4444], ["O", 0.5199, 0.1531, 0.8447], ["O", 0.8389, 0.1551, 0.9319], ["O", 0.8211, 0.3095, 0.7383]]}, "definitions": "The barrier for holes is the channel's valence edge less the insulator's, and that for electrons is the insulator's conduction edge less the channel's. By our own rule, the glass's valence edge passes over one filled level for every 20 anions, which in oxides usually puts it 0.2 to 0.7 eV under the highest, and with nitrogen can put it further. Its conduction edge passes over up to as many empty levels that are spread over fewer than ten atoms.", "run_times": ["r²SCAN and HSE06 on the channel's crystal in our DFT code (8 atoms): 85 s on 16 vCPUs (Intel Xeon).", "melt, quench and vibrations of the glass with PET-MAD, 6 runs (116 atoms): 1,840 to 1,941 s each on 4 vCPUs (AMD EPYC).", "r²SCAN relaxation of the glass in our DFT code, 6 runs (116 atoms): 172 to 366 s each on 16 vCPUs (AMD EPYC).", "levels of the glass in our DFT code, once with HSE06 and twice with dielectric-dependent PBE0, 6 runs (116 atoms): 298 to 775 s each on 16 vCPUs (AMD EPYC, Intel Xeon).", "melt and quench of the insulator on the channel with PET-MAD, 10 runs (245 atoms): 1,156 to 2,192 s each on 16 vCPUs (AMD EPYC).", "r²SCAN relaxation of the stack in our DFT code, 10 runs (245 atoms): 227 to 629 s each on 16 vCPUs (AMD EPYC, Intel Xeon)."]}